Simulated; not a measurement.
{"formula": "Mn2NiCuN", "space_group": "P4/mmm", "property": "optical response and colour of a metal", "method": {"name": "r²SCAN", "program": "dft", "known_error": "In our tests on 21 metals, its reflectance near 633 nm missed the measured one by 4 percentage points in the median, but by 19 to 28 in copper, TiN and AuAl₂, and in an earlier test by 38 in VN."}, "notes": ["The spectrum is that of independent particles, without local fields or spin–orbit coupling. The free electrons' damping isn't calculated, but taken as 0.1 eV. The transitions between bands are smeared by 0.1 eV, and their lifetimes, which would smooth peaks and dips, are left out.", "A reflectance is a flat surface's at normal incidence, and the colour is that of its mirror reflection in daylight. They and ε are means over polarisations. The film is free-standing and has that mean ε, and the sunlight is AM1.5G. The sphere is far smaller than the wavelength, and a value for a range is a mean over photon energy. The dip is the lowest clear local minimum from 390 to 750 nm, and its place is only rough.", "r²SCAN puts the filled d bands of Cu too high, so any transitions from them begin too low, in a true metal by some tenths of an eV. These are the figures of the magnetic order that is given, and can change much with that order. The plasma energy and colour can be far off if the moments are false.", "The lowest plasmon is taken as the first energy at which ε₁ rises through zero with an ε₂ under 2, or under 5 if that zero is sharp. The strongest peak of energy loss can lie far higher. Over 8 eV ε₁ often grazes zero, so the plasmon can be many eV wide, and another zero could have counted. Its energy hasn't been tested against measurement.", "The remaining notes are on the crystal's structure and ground state.", "r²SCAN can give a metal moments that are too large, or that the real one lacks, and can choose the wrong order.", "r²SCAN's large moments on Mn made several metals' volumes over 5% too large in our tests."], "structure": {"cell": {"a": 3.913, "c": 3.727}, "sites": [["Mn", "2e", 0, 0.5, 0.5], ["Ni", "1a", 0, 0, 0], ["Cu", "1c", 0.5, 0.5, 0], ["N", "1b", 0, 0, 0.5]], "relaxed_in": "r²SCAN", "starting_structure": "a calculated one from the Alexandria database"}, "values": {"unscreened_plasma_energy_of_free_electrons_eV": 3.32, "least_unscreened_plasma_energy_over_polarisations_eV": 1.41, "polarisation_of_plasmon_and_onset": "across c", "lowest_plasmon_eV": 12.01, "interband_onset_eV": null, "reflectance_percent": {"450 nm": 47, "550 nm": 48, "633 nm": 43, "650 nm": 43}, "permittivity_at_633_nm": {"ε1": 8.0, "ε2": 15}, "dip_in_reflectance": {"wavelength_nm": 730, "reflectance_percent": 41}, "interband_ε2": {"0.5 eV": 32, "0.75 eV": 17, "1 eV": 17, "1.25 eV": 19, "1.5 eV": 15, "2 eV": 15, "3 eV": 13, "5 eV": 8.5}, "colour_CIELAB": {"L*": 74, "a*": -6, "b*": 0, "C*": 6}, "sunlight_absorbed_by_an_opaque_piece_percent": 50, "daylight_through_a_10_nm_film_percent": 25, "width_of_hyperbolic_range_eV": 0.18, "absorption_of_a_small_sphere_in_water_um2_per_um3": {"400 to 700 nm": 14, "700 to 1350 nm": 7.4}, "mean_interband_ε2_from_800_to_2500_nm": 18}, "ground_state": {"method": "r²SCAN", "program": "dft", "energy_above_hull_meV_per_atom": 68, "magnetic_order": "antiferromagnetic"}, "notes_on_the_results": {"notes": ["The free electrons' plasma energy is 3.32 eV (3.9 across c and 1.4 along c). The plasmon is given for light polarised across c, where the crystal conducts best. That polarisation's ε₁ first rises through zero at 1.55 eV, but with an ε₂ of 11 that is too damped to count as a plasmon. The lowest zero that is sharp, or has little loss, is the plasmon at 12.01 eV.", "Up to 8 eV, the mean ε₂ of the transitions between bands has a local peak of 21 at 2.4 eV. For light polarised across c, the ε₂ of the transitions between bands is already over 1 at 0.3 eV, the lowest energy that is looked at, so no onset is given. A clear window, in which it stays under 1 just above the plasmon, is looked for only where the plasmon lies under 5 eV.", "At 633 nm, depending on the polarisation, it reflects 41% across c and 48% along c, a contrast of 7 points.", "Between 0.5 and 5 eV, a small sphere of it in water absorbs with its most prominent peak at 1.58 eV, where its cross-section for each volume is 11 μm² per μm³ and ε is 0.83 + 10i for the polarisation that absorbs most. By 5 eV that cross-section has risen further, to 61. The sphere's plasmon needs ε₁ near −3.5 and a small ε₂.", "From 0.57 eV to 0.75 eV the crystal is hyperbolic: ε₁ is negative for one polarisation and positive for another, and in both larger in size than ε₂. The loss matters least at 0.61 eV, where ε is −44 + 32i across c and 17 + 12i along c. Its lower end is set by the positive ε₁, and just beyond it ε is 13 + 13i along c. Its upper end is set by the negative ε₁, and just beyond it ε is −22 + 22i across c."]}, "run_times": {"this_property": ["r²SCAN single point with independent-particle optics (10 atoms, 810 k-points, 405-point k-mesh for the optics, 142 bands, k·p interpolation between the k-points, spin-polarised): 3.0 min on 4 vCPUs (Intel Xeon)."]}}